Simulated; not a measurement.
{"formula": "LiPb2SbSe4", "space_group": "Imma", "property": "plasma frequency and Fermi velocity", "method": {"name": "r²SCAN+rVV10", "program": "The DFT code and BoltzTraP2 26.3.1", "known_error": "In our tests on 28 metals, its plasma frequencies missed the measured ones by 13% in the median and were mostly too high, most of all in the magnets Fe and FeSn, at 1.7 and 2.6 times the measured."}, "notes": ["The remaining notes are on the crystal's structure and ground state.", "The ground state's two gaps alone don't show whether spin–orbit coupling has inverted the bands."], "caution": "Some of these results are doubtful; see the notes after them.", "structure": {"cell": {"a": 8.332, "b": 8.434, "c": 11.708}, "sites": [["Li", "4a", 0, 0, 0], ["Pb", "4b", 0, 0, 0.5], ["Pb", "4c", 0.25, 0.25, 0.25], ["Sb", "4d", 0.25, 0.25, 0.75], ["Se", "8h", 0, 0.0126, 0.7618], ["Se", "8i", 0.2346, 0.25, 0.9933]], "relaxed_in": "r²SCAN+rVV10", "starting_structure": "a calculated one from the Alexandria database"}, "values": {"plasma_frequency_eV": null, "rms_fermi_velocity_1e5_m_per_s": null, "resistivity_times_mean_free_path_1e-16_ohm_m2": null}, "ground_state": {"method": "r²SCAN+rVV10", "program": "dft", "energy_above_hull_meV_per_atom": 30, "magnetic_order": "none"}, "notes_on_the_results": {"notes": ["BoltzTraP2 interpolated the bands from 12996 irreducible k-points. The sums over the Fermi surface are at 300 K, without spin–orbit coupling. The plasma frequency is Drude's, unscreened. All electrons are taken to have one mean free path λ, which isn't calculated. Correlations that make electrons heavier are left out. The figures below failed a check, so they are only a guide, and aren't given as values.", "The plasma frequency is 0.29 eV along b, 0.26 along a and 0.23 along c, with a root mean square of 0.26. The root-mean-square velocity is 4.93 × 10⁵ m/s. On their own k-mesh, these sums have 0.003 states per eV and atom at the Fermi level.", "The resistivity times λ is 3100 × 10⁻¹⁶ Ω m² along b, 3400 along a and 5100 along c, with a harmonic mean of 3700. A product of over 999 isn't given as a value, since it is only rough, and the k-mesh's noise can make it far too low.", "With under 0.02 states per eV and atom at the Fermi level the sums are unsure, since the k-meshes may miss or misjudge such small pockets of carriers. The valence and conduction bands overlap by next to nothing, if at all, so the number of carriers depends strongly on the temperature.", "These figures aren't settled: between the two densest k-meshes that were used, the lowest, the middle and the highest plasma frequency differ by 0.03, 0.03 and 0.04 eV, and their root mean square by 12%.", "The remaining notes are on the crystal's structure and ground state.", "The ground state's bands, in r²SCAN+rVV10, touch or overlap only slightly, and that functional can close a real gap."]}, "run_times": {"this_property": ["r²SCAN+rVV10 single point with band energies, 25 runs (16 atoms, 5×5×5 k-mesh): from 12 s (bands at 38 k-points) to 7.3 min (bands at 1,444 k-points) on 16 vCPUs (Intel Xeon), summing to 54 min.", "BoltzTraP2, band interpolation and Boltzmann transport, 5 runs (16 atoms, 5 bands): from 2 s (38 irreducible k-points) to 11 s (1,530 irreducible k-points) on 4 vCPUs (Intel Xeon), summing to 22 s.", "BoltzTraP2, band interpolation and Boltzmann transport, 2 runs (16 atoms, 5 bands): 64 s (4,505 irreducible k-points) and 12 min (12,996 irreducible k-points) on 32 vCPUs.", "Together these used 21 vCPU-hours."]}}